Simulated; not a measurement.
{"material": "amorphous Si₆₅Al₃₀Y₅ oxynitride with 55% N", "family": "silicate glasses and oxynitrides", "design": {"base": "Si", "second": "Y", "second_percent": 5, "third": "Al", "third_percent": 30, "fourth": null, "fourth_percent": 0, "nitrogen": 55}, "nominal_atomic_percent": {"Al": 12.34, "N": 32.38, "O": 26.49, "Si": 26.73, "Y": 2.06}, "method": "One cell of this glass, which learned potentials quenched from the melt and DFT then relaxed. One cell's values scatter about the glass's. Springs kept the hot anions from pairing. So fast a quench leaves more disorder than a real glass has, and the composition may really crystallise or unmix. VASP then calculated the cells in r²SCAN+rVV10 at one k-point, without spin. A learned potential proposes how the ions follow a strain or a field, and directions in which it slides are pinned. That can leave one cell's modulus a fifth too high. The moduli are Voigt's averages, an upper bound. Neighbours are counted within 1.32 times the cation's usual distance to its three nearest anions, and their means are over the cations. The mean bond length averages each kind of bond's median. The formation energy is from the elements' crystals and molecules, with no correction. The electrons' responses are plain r²SCAN's. The spectrum is of independent electrons on a finer mesh, with the empty bands raised by HSE06's shift. Tauc's line is fitted where α is 30,000 to 200,000 per cm, and no gap is given where it ends well below the cells' lowest transitions. The index is at 633 nm, from ε∞ in a finite field, with that spectrum's dispersion.", "check_against_measurements": {"summary": "Against measurements on dense films and bulk glasses of oxides and oxynitrides, this method's mean error, and its root-mean-square error in a change, were: density 1% low and 5% (45 cases); Young's modulus 18% low and 21% (29 cases); index 1% high and 3% (34 cases); dielectric constant κ 3% low and 37% (76 cases); Tauc gap 13% low and 23% (31 cases, and 1 with no value). Over amorphous materials of all sorts, they were 1% high and 2% for 50 bond lengths, and 1% high and 13% for 53 coordination numbers. No formation energy or thermal conductivity was compared.", "properties": {"density": {"bar": "met", "least_change_taken_as_resolved": "12%"}, "Young's modulus": {"bar": "missed, with an error in a change of 21% (23% among films), against a bar of 11% and 64% for predicting no change", "least_change_taken_as_resolved": "26%"}, "refractive index": {"bar": "missed, with an error in a change of 4.1% among films, against a bar of 3.5% and 19% for predicting no change", "least_change_taken_as_resolved": "7%"}, "dielectric constant κ": {"bar": "missed, with an error in a change of 37% (45% among films), against a bar of 15% and 90% for predicting no change", "least_change_taken_as_resolved": "57%"}, "Tauc gap": {"bar": "missed, with an error in a change of 23%, against a bar of 9% and 39% for predicting no change", "least_change_taken_as_resolved": "26%"}, "mean bond length": {"bar": "missed, with an error in a change of 2.7% among films, against a bar of 2% and 22% for predicting no change", "least_change_taken_as_resolved": "4%"}, "mean coordination number": {"bar": "missed, with an error in a change of 13% (15% among films), against a bar of 10% and 69% for predicting no change", "least_change_taken_as_resolved": "17%"}}}, "atoms_in_the_cell": {"Al": 12, "N": 32, "O": 27, "Si": 27, "Y": 2}, "density_g_per_cm3": 3.095, "youngs_modulus_gpa": 173.75, "mean_coordination": 4.146, "mean_bond_length_angstrom": 1.791, "formation_energy_ev_per_atom": -1.999, "static_dielectric_constant": 9.142, "refractive_index": 1.865, "tauc_gap_ev": 4.712, "bulk_modulus_gpa": 126.95, "shear_modulus_gpa": 68.304, "electronic_dielectric_constant": 3.398, "hse06_gap_between_levels_at_gamma_ev": 4.449, "failures": [], "structure_from_the_learned_potential": {"cubic_cell_side_angstrom": 10.484, "positions_angstrom": {"Al": [[7.023, 1.682, 9.908], [3.319, 8.349, 9.958], [6.398, 3.272, 4.209], [3.788, 3.177, 5.473], [0.25, 4.434, 1.17], [8.884, 3.143, 8.127], [3.875, 5.115, 8.457], [6.914, 9.055, 6.876], [1.075, 2.823, 4.437], [4.36, 8.817, 5.183], [2.339, 0.031, 1.394], [9.644, 5.139, 5.302]], "N": [[0.48, 0.141, 1.615], [5.608, 10.034, 5.938], [4.703, 3.118, 7.081], [5.25, 1.278, 9.287], [9.604, 2.573, 1.361], [6.55, 8.551, 1.866], [5.694, 5.925, 3.054], [4.798, 2.123, 4.277], [9.492, 6.632, 4.128], [2.482, 4.671, 7.334], [6.062, 4.64, 5.395], [2.403, 3.054, 3.244], [3.391, 5.089, 4.61], [6.235, 6.018, 0.241], [3.923, 1.906, 1.249], [9.562, 7.447, 9.276], [4.036, 9.681, 0.795], [8.504, 4.819, 8.998], [6.559, 0.619, 0.817], [10.077, 7.725, 1.583], [3.715, 4.701, 1.587], [5.861, 5.195, 8.361], [6.768, 8.091, 8.668], [0.188, 3.062, 8.035], [6.991, 3.361, 0.235], [1.125, 5.449, 2.577], [10.105, 1.854, 3.97], [9.358, 6.285, 6.693], [8.493, 9.63, 7.724], [2.657, 1.747, 8.169], [8.699, 10.334, 2.496], [10.376, 8.904, 5.818]], "O": [[2.112, 2.51, 5.843], [6.125, 0.192, 3.324], [4.88, 7.151, 5.624], [1.709, 6.934, 5.996], [4.159, 7.275, 1.205], [8.905, 3.601, 5.492], [0.838, 4.553, 5.181], [2.827, 0.423, 3.076], [1.956, 0.344, 10.14], [8.918, 4.996, 1.501], [7.432, 3.377, 2.895], [7.288, 3.082, 7.414], [3.21, 9.347, 8.477], [4.131, 6.869, 9.095], [0.68, 10.44, 7.974], [1.663, 8.003, 10.365], [1.602, 3.287, 0.505], [2.719, 9.294, 5.633], [8.933, 9.562, 10.443], [9.427, 1.086, 6.353], [7.673, 8.143, 5.538], [7.255, 1.77, 4.977], [1.329, 8.022, 3.685], [3.86, 3.674, 9.581], [8.611, 1.736, 9.186], [0.532, 5.601, 10.347], [4.275, 8.633, 3.454]], "Si": [[9.244, 6.113, 8.326], [4.925, 0.689, 0.394], [6.985, 4.724, 9.779], [9.853, 1.205, 2.427], [3.229, 3.367, 0.622], [2.232, 0.11, 8.549], [1.464, 8.405, 5.28], [8.918, 2.021, 5.16], [8.39, 8.715, 9.126], [4.236, 2.264, 8.451], [7.052, 10.154, 2.096], [9.73, 9.447, 1.421], [5.081, 5.873, 4.652], [3.575, 1.826, 2.981], [0.342, 6.924, 3.002], [5.898, 0.724, 4.801], [6.115, 4.073, 7.006], [8.169, 3.51, 1.482], [5.818, 6.815, 9.181], [2.632, 4.726, 2.973], [4.971, 5.866, 1.526], [0.298, 7.173, 0.013], [2.131, 5.415, 5.848], [9.19, 7.636, 5.574], [4.842, 8.602, 1.978], [1.696, 3.026, 7.437], [9.901, 10.127, 6.962]], "Y": [[0.175, 1.681, 9.959], [7.74, 6.751, 2.393]]}}, "structure_relaxed_by_dft": {"cubic_cell_side_angstrom": 10.472, "positions_angstrom": {"Al": [[7.014, 1.672, 9.891], [3.322, 8.33, 9.959], [6.403, 3.278, 4.21], [3.78, 3.177, 5.466], [0.251, 4.425, 1.16], [8.861, 3.137, 8.126], [3.873, 5.11, 8.438], [6.901, 9.041, 6.867], [1.072, 2.818, 4.437], [4.347, 8.809, 5.188], [2.33, 10.471, 1.4], [9.632, 5.133, 5.297]], "N": [[0.485, 0.126, 1.627], [5.601, 10.021, 5.925], [4.69, 3.134, 7.073], [5.244, 1.284, 9.275], [9.599, 2.571, 1.361], [6.542, 8.533, 1.874], [5.678, 5.918, 3.059], [4.796, 2.131, 4.272], [9.491, 6.631, 4.127], [2.464, 4.68, 7.334], [6.074, 4.654, 5.392], [2.395, 3.048, 3.232], [3.393, 5.068, 4.615], [6.225, 6.006, 0.242], [3.942, 1.923, 1.25], [9.552, 7.443, 9.262], [4.035, 9.671, 0.801], [8.487, 4.813, 8.988], [6.553, 0.602, 0.806], [10.057, 7.71, 1.581], [3.709, 4.703, 1.589], [5.855, 5.19, 8.35], [6.76, 8.082, 8.658], [0.176, 3.068, 8.025], [6.975, 3.351, 0.233], [1.123, 5.45, 2.566], [10.101, 1.837, 3.969], [9.361, 6.279, 6.692], [8.484, 9.614, 7.706], [2.648, 1.746, 8.163], [8.682, 10.316, 2.496], [10.362, 8.906, 5.8]], "O": [[2.109, 2.513, 5.841], [6.085, 0.194, 3.302], [4.854, 7.141, 5.635], [1.721, 6.942, 5.971], [4.156, 7.272, 1.187], [8.876, 3.602, 5.451], [0.84, 4.554, 5.166], [2.834, 0.419, 3.064], [1.975, 0.346, 10.141], [8.904, 4.992, 1.495], [7.416, 3.356, 2.882], [7.28, 3.066, 7.392], [3.219, 9.33, 8.475], [4.122, 6.857, 9.081], [0.679, 10.419, 7.979], [1.662, 7.996, 10.375], [1.605, 3.282, 0.503], [2.711, 9.315, 5.624], [8.929, 9.557, 10.427], [9.42, 1.095, 6.351], [7.656, 8.118, 5.535], [7.25, 1.751, 4.962], [1.33, 8.028, 3.666], [3.854, 3.671, 9.562], [8.601, 1.722, 9.178], [0.516, 5.589, 10.313], [4.26, 8.594, 3.46]], "Si": [[9.257, 6.092, 8.325], [4.918, 0.694, 0.395], [6.978, 4.715, 9.77], [9.842, 1.195, 2.427], [3.233, 3.368, 0.622], [2.236, 0.106, 8.544], [1.461, 8.416, 5.264], [8.906, 2.015, 5.149], [8.378, 8.71, 9.109], [4.228, 2.265, 8.437], [7.039, 10.139, 2.093], [9.714, 9.433, 1.419], [5.072, 5.868, 4.656], [3.572, 1.828, 2.97], [0.343, 6.919, 2.994], [5.883, 0.723, 4.787], [6.112, 4.072, 6.996], [8.156, 3.5, 1.472], [5.809, 6.805, 9.17], [2.623, 4.722, 2.971], [4.967, 5.86, 1.521], [0.291, 7.167, 0.012], [2.129, 5.417, 5.844], [9.181, 7.628, 5.578], [4.835, 8.592, 1.983], [1.688, 3.036, 7.436], [9.89, 10.119, 6.953]], "Y": [[0.184, 1.669, 9.936], [7.728, 6.735, 2.418]]}}, "run_times": ["melt and quench on the learned potential PET-MAD-S 1.6, 6 runs (97 to 102 atoms): 6,736 to 10,661 s each on 4 vCPUs (AMD EPYC).", "r²SCAN+rVV10 relaxation in VASP, 6 runs (97 to 102 atoms): 197 to 523 s each on 16 vCPUs (AMD EPYC, Intel Xeon).", "r²SCAN response to a field in VASP, 4 runs (97 to 102 atoms): 548 to 1,116 s each on 16 vCPUs (AMD EPYC, Intel Xeon).", "r²SCAN+rVV10 force constants in VASP, 4 runs (97 to 102 atoms): 427 to 560 s each on 16 vCPUs (AMD EPYC, Intel Xeon).", "r²SCAN+rVV10 elastic constants in VASP, 6 runs (97 to 102 atoms): 579 to 969 s each on 16 vCPUs (AMD EPYC).", "HSE06 levels in VASP, 4 runs (97 to 102 atoms): 97 to 177 s each on 16 vCPUs (AMD EPYC).", "r²SCAN optical spectrum in VASP, 4 runs (97 to 102 atoms): 343 to 594 s each on 16 vCPUs (AMD EPYC, Intel Xeon)."]}